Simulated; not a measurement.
{"formula": "Rh2AuAl8", "space_group": "C2/m", "property": "plasma frequency and Fermi velocity", "method": {"name": "r²SCAN", "program": "The DFT code and BoltzTraP2 26.3.1", "known_error": "In our tests on 28 metals, its plasma frequencies missed the measured ones by 13% in the median and were mostly too high, most of all in the magnets Fe and FeSn, at 1.7 and 2.6 times the measured."}, "notes": ["BoltzTraP2 interpolated the bands from 979 irreducible k-points. The sums over the Fermi surface are at 300 K, without spin–orbit coupling. The plasma frequency is Drude's, unscreened. All electrons are taken to have one mean free path λ, which isn't calculated. Correlations that make electrons heavier are left out."], "values": {"plasma_frequency_eV": 4.21, "rms_fermi_velocity_1e5_m_per_s": 7.58, "resistivity_times_mean_free_path_1e-16_ohm_m2": 22.2, "lowest_plasma_frequency_eV": 3.22, "highest_plasma_frequency_eV": 4.91, "resistivity_times_mean_free_path_along_best_axis_1e-16_ohm_m2": 17.0, "resistivity_times_mean_free_path_along_worst_axis_1e-16_ohm_m2": 37.5}, "structure": {"cell": {"a": 6.984, "b": 13.739, "c": 4.759, "beta": 132.23}, "sites": [["Rh", "4g", 0, 0.3391, 0], ["Au", "2a", 0, 0, 0], ["Al", "4h", 0, 0.1065, 0.5], ["Al", "4i", 0.4458, 0, 0.6984], ["Al", "8j", 0.2443, 0.3182, 0.7494]], "relaxed_in": "r²SCAN", "starting_structure": "a calculated one from the Alexandria database"}, "ground_state": {"method": "r²SCAN", "program": "dft", "energy_above_hull_meV_per_atom": 112, "magnetic_order": "none"}, "notes_on_the_results": {"notes": ["The plasma frequency is 4.91 eV along b, 4.33 along c and 3.22 normal to the bc plane, with a root mean square of 4.21. On their own k-mesh, these sums have 0.18 states per eV and atom at the Fermi level.", "The resistivity times λ is 17.0 × 10⁻¹⁶ Ω m² along b, 20.1 along c and 37.5 normal to the bc plane, with a harmonic mean of 22.2."]}, "run_times": {"this_property": ["r²SCAN single point with band energies, 5 runs (11 atoms, 256 k-points): from 8 s (bands at 389 k-points) to 19 s (bands at 320 k-points) on 16 vCPUs, summing to 61 s.", "BoltzTraP2, band interpolation and Boltzmann transport, 3 runs (11 atoms, 4 bands): from 6 s (154 irreducible k-points) to 8 s (979 irreducible k-points) on 4 vCPUs, summing to 20 s.", "Together these used 18 vCPU-minutes."]}}